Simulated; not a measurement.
{"formula": "AuTeBr7", "space_group": "P-1", "property": "relaxed structure and formation energy", "method": {"name": "r²SCAN+rVV10", "program": "dft", "known_error": "On crystals of molecules or chains in our tests, it missed measured formation enthalpies by 0.07 eV per atom and volumes by 3% on average. Its competing phases and elements may have used any of our builds. Put on one zero, their energies agreed within 0.13 meV per atom in nine of ten, but about one magnetic run in fifty ended in another state."}, "notes": ["The values with spin–orbit coupling rest on a further run, with no atom moved. All the others leave it out.", "The hull is built from a list of measured and predicted phases of these elements, in the same method. Most of those were relaxed by a learned potential and then loosely by DFT, which in a few left the potential's cell as it was.", "In our tests the cohesive energies of 22 transition metals missed by 0.4 eV per atom on average, and a compound carries its elements' errors in proportion.", "The cohesive energy is relative to free atoms, and not to free molecules.", "A label such as Br1 counts that element's sites, in the structure's order.", "The formation energy is relative to fcc Au, trigonal Te and solid Br₂."], "caution": "Some of these results are doubtful; see the notes after them.", "values": {"formation_energy_eV_per_atom": -0.287, "energy_above_hull_meV_per_atom": 12, "cohesive_energy_eV_per_atom": 2.14, "band_gap_eV": 1.17, "gap_is_direct": false, "least_direct_gap_eV": 1.21, "density_g_per_cm3": 4.83, "volume_Å3_per_atom": 33.8, "magnetic_order": "none", "formation_energy_with_spin_orbit_eV_per_atom": -0.284, "band_gap_with_spin_orbit_eV": 1.14, "least_direct_gap_with_spin_orbit_eV": 1.19, "dimensions_of_bonding": 0, "is_polar": false, "nearest_neighbours_Å": {"Au–Br": 2.43, "Te–Br": 2.51}, "neighbours": {"Au": "4 Br at 2.43 to 2.47 Å [AuBr₄ square]", "Te": "3 Br (2 at 2.51 and 1 at 2.54 Å) [TeBr₃ trigonal pyramid]", "Br1, Br2, Br4 and Br6": "1 Au at 2.43 to 2.47 Å", "Br3, Br5 and Br7": "1 Te at 2.51 to 2.54 Å"}, "shortest_distances_of_other_pairs_Å": {"Au–Au": 3.94}, "lowest_mixture_of_other_formulas": [{"formula": "TeBr4", "space_group": "C2/c", "share_of_atoms": 0.556, "formation_energy_eV_per_atom": -0.4, "structure_is_from": "the Materials Project"}, {"formula": "AuBr3", "space_group": "P2_1/c", "share_of_atoms": 0.444, "formation_energy_eV_per_atom": -0.172, "structure_is_from": "the Materials Project"}], "energy_above_that_mixture_meV_per_atom": 12}, "structure": {"cell": {"a": 7.891, "b": 9.153, "c": 8.917, "alpha": 80.7, "beta": 81.21, "gamma": 74.49}, "sites": [["Au", "2i", 0.114, 0.2995, 0.4306], ["Te", "2i", 0.2425, 0.7483, 0.1995], ["Br", "2i", 0.1415, 0.1232, 0.6687], ["Br", "2i", 0.0906, 0.468, 0.1867], ["Br", "2i", 0.1694, 0.8055, 0.9255], ["Br", "2i", 0.2102, 0.6654, 0.5447], ["Br", "2i", 0.3051, 0.0007, 0.2133], ["Br", "2i", 0.4338, 0.2601, 0.3976], ["Br", "2i", 0.4351, 0.3807, 0.8558]], "relaxed_in": "r²SCAN+rVV10", "before_relaxation": {"source": "a guess, made by putting other elements into another crystal's structure, and relaxing or resizing it with learned potentials", "space_group": "P-1", "cell": {"a": 8.336, "b": 9.133, "c": 10.047, "alpha": 78.49, "beta": 84.26, "gamma": 89.57}, "sites": [["Au", "2i", 0.0976, 0.3122, 0.4348], ["Te", "2i", 0.2522, 0.7465, 0.2187], ["Br", "2i", 0.0926, 0.1906, 0.6759], ["Br", "2i", 0.1113, 0.4296, 0.193], ["Br", "2i", 0.1642, 0.8227, 0.9823], ["Br", "2i", 0.2, 0.6596, 0.5459], ["Br", "2i", 0.326, 0.0017, 0.2501], ["Br", "2i", 0.3912, 0.2951, 0.416], ["Br", "2i", 0.4636, 0.3218, 0.8528]]}}, "notes_on_the_results": {"notes": ["DFT reaches this structure both by itself and after a learned potential has taken the relaxation's first steps. No distortion of lower symmetry was looked for, except any that an order of spins or orbitals brings, so the crystal may be unstable against one.", "The crystal's relaxation moved far from the starting structure.", "The strongest bonds, judged by their lengths, form separate AuBr₄ and TeBr₃ groups, and the shortest contact between those is Te–Br at 3.04 Å.", "No moments survive from a start with parallel spins.", "The band gap is indirect, from a point near k = (−0.14, 0.11, 0.17) to a point near k = (0.02, 0.42, 0.55). The least direct gap lies at a point near k = (−0.03, 0.31, 0.27). Here k is in the reciprocal axes of the conventional cell.", "In our tests on crystals of molecules, so narrow a gap in r²SCAN+rVV10 was typically 25 to 40% narrower than HSE06's."]}, "run_times": {"relaxation_and_ground_state": ["The learned potential PET-MAD, first guess at the structure, which DFT may not use (18 atoms): 17 s on 4 vCPUs (AMD EPYC).", "r²SCAN+rVV10 single point, 2 runs (18 atoms, 18 k-points, spin-polarised): 8 to 13 s each on 16 vCPUs (Intel Xeon).", "r²SCAN+rVV10 single point (18 atoms, 12 k-points): 16 s on 4 vCPUs (Intel Xeon).", "r²SCAN+rVV10 relaxation, 5 runs (18 atoms): from 8 s (12 k-points, 2 steps) to 32 s (18 k-points, 11 steps) on 16 vCPUs (Intel Xeon), summing to 1.9 min.", "r²SCAN+rVV10 single point with band energies, 5 runs (18 atoms, 3×3×3 k-mesh): from 9 s (bands at 15 k-points) to 19 s (bands at 75 k-points) on 16 vCPUs, summing to 72 s.", "r²SCAN+rVV10+SOC single point with band energies (18 atoms, 12 k-points, bands at 13 k-points): 20 s on 16 vCPUs (Intel Xeon).", "Together these used 64 vCPU-minutes."]}}